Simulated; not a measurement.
{"formula": "Y2GeO4(CO3)", "space_group": "P-1", "property": "Seebeck coefficient against doping and temperature", "of": {"carriers": "electrons"}, "method": {"name": "Boltzmann equation at a constant relaxation time, on r²SCAN's bands with spin–orbit coupling", "program": "The DFT code and BoltzTraP2 26.3.1", "known_error": "In our only tests with gaps over 1 eV in r²SCAN, on three oxides and TiCoSb, whose gaps reach 2.2 eV, it fell short of all 14 measured coefficients, typically by a third."}, "notes": ["BoltzTraP2 interpolated the bands from 142 k-points that symmetry leaves distinct, and misses further points near the edges by about 1 meV.", "Each mass is that of one parabolic band with as many electrons and the same conductivity or Seebeck coefficient.", "The values without an axis are for grains of all orientations side by side. In so low a symmetry the axes are the conductivity's principal ones, which are found anew at each doping and temperature.", "While one sign of carrier conducts, the coefficient depends on how the relaxation time changes with energy, and not on its length. The second set of values has scattering in proportion to the density of states, which in doped crystals missed measurements by more, nearly always falling short, and sometimes had the wrong sign.", "Doping only moves the Fermi level in the static crystal's bands, which is crude at 10²¹ per cm³. Phonon drag and polarons are left out, and whether the crystal can be so doped or so heated isn't calculated.", "The remaining notes are on the crystal's structure and ground state.", "The gap in r²SCAN is typically 20 to 30% too narrow, by our tests."], "caution": "Some of these results are doubtful; see the notes after them.", "structure": {"cell": {"a": 6.566, "b": 6.703, "c": 6.729, "alpha": 96.78, "beta": 116, "gamma": 92.9}, "sites": [["Y", "2i", 0.2474, 0.3273, 0.3186], ["Y", "2i", 0.2508, 0.0862, 0.8001], ["Ge", "2i", 0.2368, 0.8376, 0.2547], ["C", "2i", 0.3041, 0.5878, 0.7693], ["O", "2i", 0.039, 0.2477, 0.9514], ["O", "2i", 0.1578, 0.712, 0.7543], ["O", "2i", 0.163, 0.0242, 0.4166], ["O", "2i", 0.234, 0.402, 0.669], ["O", "2i", 0.3744, 0.6569, 0.4118], ["O", "2i", 0.3974, 0.9769, 0.1586], ["O", "2i", 0.4821, 0.354, 0.1228]], "relaxed_in": "r²SCAN", "starting_structure": "a guess, made by putting other elements into another crystal's structure, and relaxing or resizing it with learned potentials"}, "values": {"net_doping_per_cm3": [1e+18, 1e+19, 1e+20, 1e+21], "seebeck_coefficient_microvolt_per_K": {"300 K": [-439, -246, -90, -44], "600 K": [-539, -343, -166, -70], "900 K": [-615, -418, -232, -99]}, "seebeck_coefficient_with_scattering_by_density_of_states_microvolt_per_K": {"300 K": [-384, -195, -51, 61], "600 K": [-473, -277, -97, 48], "900 K": [-534, -337, -147, 16]}, "seebeck_coefficient_by_axis_microvolt_per_K": {"best conducting": {"300 K": [-442, -249, -96, -55], "600 K": [-553, -357, -184, -85], "900 K": [-635, -438, -253, -111]}, "second": {"300 K": [-439, -246, -89, -24], "600 K": [-534, -337, -157, -45], "900 K": [-601, -404, -216, -77]}, "third": {"300 K": [-434, -241, -80, -28], "600 K": [-523, -326, -144, -54], "900 K": [-592, -395, -208, -89]}}, "conductivity_over_relaxation_time_1e18_per_ohm_m_s": {"300 K": [0.041, 0.41, 3.8, 18], "600 K": [0.036, 0.35, 3.2, 16], "900 K": [0.026, 0.26, 2.4, 13]}, "conductivity_over_relaxation_time_by_axis_1e18_per_ohm_m_s": {"best conducting": {"300 K": [0.051, 0.5, 4.8, 33], "600 K": [0.046, 0.46, 4.4, 28], "900 K": [0.037, 0.36, 3.4, 23]}, "second": {"300 K": [0.041, 0.4, 3.7, 15], "600 K": [0.035, 0.34, 3.1, 13], "900 K": [0.024, 0.24, 2.1, 10]}, "third": {"300 K": [0.033, 0.32, 2.8, 7.3], "600 K": [0.026, 0.26, 2.2, 7.4], "900 K": [0.017, 0.17, 1.5, 6.7]}}, "fermi_level_above_the_conduction_band_bottom_eV": {"300 K": [-0.07, 0.0, 0.11, 0.32], "600 K": [-0.19, -0.07, 0.07, 0.29], "900 K": [-0.36, -0.18, 0.01, 0.25]}, "conductivity_mass_in_electron_masses": {"300 K": [0.68, 0.69, 0.75, 1.5], "600 K": [0.79, 0.8, 0.88, 1.8], "900 K": [1.1, 1.1, 1.2, 2.1]}, "seebeck_mass_in_electron_masses": {"300 K": [0.65, 0.66, 0.69, 1.5], "600 K": [0.71, 0.72, 0.76, 1.2], "900 K": [0.86, 0.86, 0.91, 1.2]}, "highest_power_factor_over_relaxation_time_1e10_W_per_m_K2_s": {"300 K": 3.5, "600 K": 9.1, "900 K": 15}, "doping_at_that_power_factor_per_cm3": {"300 K": 1e+21, "600 K": 2e+20, "900 K": 4e+20}, "seebeck_coefficient_at_that_power_factor_microvolt_per_K": {"300 K": -44, "600 K": -126, "900 K": -150}, "with_a_coefficient_of_at_least_100_microvolt_per_K": {"highest_power_factor_over_relaxation_time_1e10_W_per_m_K2_s": {"300 K": 3.3}, "doping_at_that_power_factor_per_cm3": {"300 K": 5e+19}, "seebeck_coefficient_at_that_power_factor_microvolt_per_K": {"300 K": -131}}, "gap_of_these_bands_eV": 5.02}, "ground_state": {"method": "r²SCAN", "program": "dft", "energy_above_hull_meV_per_atom": 0, "magnetic_order": "none"}, "notes_on_the_results": {"notes": ["The bands have a gap of 5.02 eV, against a gap of 5.02 eV without spin–orbit coupling.", "Within 0.3 eV of their bottom, the conduction bands have minima at Γ (one valley).", "The highest power factor is sought among the dopings of 10¹⁷ to 10²¹ per cm³ that give the coefficient the carriers' own sign, and leave the Fermi level within 0.5 eV of the gap. At 300 K it is still rising at one of those limits. At 300 K its coefficient is under 100 μV/K in size, so the carriers' own conduction of heat would leave a poor thermoelectric."]}, "run_times": {"this_property": ["r²SCAN+SOC single point with band energies, 3 runs (22 atoms, 48 k-points): from 23 s (bands at 7 k-points) to 64 s (bands at 92 k-points) on 16 vCPUs (Intel Xeon), summing to 2.1 min.", "BoltzTraP2, band interpolation and Boltzmann transport (22 atoms, 14 bands, 142 irreducible k-points): 8 s on 4 vCPUs (AMD EPYC).", "BoltzTraP2, band interpolation and search for valleys (22 atoms, 14 bands, 142 irreducible k-points): 4 s on 4 vCPUs (AMD EPYC).", "Together these used 35 vCPU-minutes."]}}